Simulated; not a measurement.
{"formula": "K3AlSe3", "space_group": "P2_1/c", "property": "relaxed structure and formation energy", "method": {"name": "r²SCAN+rVV10", "program": "dft"}, "notes": ["A learned potential took the relaxation's first steps, and DFT finished it. No distortion of lower symmetry was looked for, except any that an order of spins or orbitals brings, so the crystal may be unstable against one.", "The hull is built from a list of measured and predicted phases of these elements, in the same method. Most of those were relaxed by a learned potential and then loosely by DFT, which in a few left the potential's cell as it was.", "A label such as K1 counts that element's sites, in the structure's order.", "The formation energy is relative to bcc K, fcc Al and trigonal Se.", "Our list of phases has no other structure of this formula, so none was compared.", "The gap in r²SCAN+rVV10 is typically 20 to 30% too narrow, by our tests."], "structure": {"cell": {"a": 7.998, "b": 12.788, "c": 10.427, "beta": 127.48}, "sites": [["K", "4e", 0.1192, 0.1265, 0.4771], ["K", "4e", 0.1528, 0.0868, 0.8909], ["K", "4e", 0.372, 0.6855, 0.5794], ["Al", "4e", 0.4351, 0.06, 0.3385], ["Se", "4e", 0.1432, 0.1749, 0.1862], ["Se", "4e", 0.3478, 0.6128, 0.8767], ["Se", "4e", 0.3727, 0.5515, 0.2646]], "relaxed_in": "r²SCAN+rVV10", "before_relaxation": {"source": "a calculated one from the Materials Project", "space_group": "P2_1/c", "cell": {"a": 8.107, "b": 13.102, "c": 10.466, "beta": 127.59}, "sites": [["K", "4e", 0.1224, 0.1193, 0.4704], ["K", "4e", 0.1778, 0.102, 0.8978], ["K", "4e", 0.3489, 0.6877, 0.5736], ["Al", "4e", 0.4429, 0.0624, 0.3417], ["Se", "4e", 0.1735, 0.1858, 0.1977], ["Se", "4e", 0.3289, 0.6024, 0.8695], ["Se", "4e", 0.3703, 0.5477, 0.2629]]}}, "values": {"formation_energy_eV_per_atom": -1.391, "energy_above_hull_meV_per_atom": 0, "cohesive_energy_eV_per_atom": 3.48, "band_gap_eV": 3.09, "gap_is_direct": false, "least_direct_gap_eV": 3.23, "density_g_per_cm3": 2.99, "volume_Å3_per_atom": 30.23, "magnetic_order": "none", "dimensions_of_bonding": 3, "is_polar": false, "nearest_neighbours_Å": {"Al–Se": 2.35, "K–Se": 3.21}, "neighbours": {"K1": "5 Se at 3.21 to 3.55 Å [distorted KSe₅ square pyramid; 1 more Se at 4.02 Å]", "K2": "6 Se at 3.21 to 3.89 Å, 1 Al at 3.77 Å and 3 K (1 at 3.82, 1 at 3.83 and 1 at 3.86 Å)", "K3": "7 Se at 3.26 to 3.88 Å, 1 Al at 3.48 Å and 3 K (1 at 3.83, 1 at 3.86 and 1 at 3.95 Å)", "Al": "4 Se at 2.35 to 2.45 Å [AlSe₄ tetrahedron, angles 97 to 114°]", "Se1 and Se3": "1 Al at 2.35 to 2.37 Å and 7 K at 3.21 to 3.89 Å", "Se2": "2 Al at 2.42 and 2.45 Å (83° apart) and 4 K at 3.21 to 3.55 Å"}, "shortest_distances_of_other_pairs_Å": {"Al–Al": 3.24}, "lowest_mixture_of_other_formulas": [{"formula": "K5AlSe4", "space_group": "Pbca", "share_of_atoms": 0.714, "formation_energy_eV_per_atom": -1.383, "structure_is_by_analogy": true}, {"formula": "KAlSe2", "space_group": "C2/c", "share_of_atoms": 0.286, "formation_energy_eV_per_atom": -1.342, "structure_is_from": "the Materials Project"}], "energy_above_that_mixture_meV_per_atom": -20}, "notes_on_the_results": {"notes": ["Through its 4 Se, Al shares an edge with 1 Al. That count leaves out K.", "No moments survive from a start with parallel spins.", "The band gap is indirect, from a point near k = (0.53, 0, −0.33) to Γ. The least direct gap lies at Γ. Here k is in the reciprocal axes of the conventional cell."], "on_the_method": {"known_error": "On compounds with a large volume per atom in our tests, it missed measured formation enthalpies by 0.06 eV per atom and volumes by 1.7% on average. Its competing phases and elements may have used any of our builds. Put on one zero, their energies agreed within 0.13 meV per atom in nine of ten, but about one magnetic run in fifty ended in another state."}}, "run_times": {"relaxation_and_ground_state": ["r²SCAN+rVV10 single point, 2 runs (28 atoms): 14 s (12 k-points, spin-polarised) and 17 s (48 k-points) on 16 vCPUs (AMD EPYC).", "r²SCAN+rVV10 relaxation (28 atoms, 12 k-points, 7 steps): 20 s on 16 vCPUs (AMD EPYC).", "r²SCAN+rVV10 single point with band energies, 2 runs (28 atoms, 12 k-points): 12 s (bands at 15 k-points) and 31 s (bands at 49 k-points) on 16 vCPUs (AMD EPYC).", "Together these used 25 vCPU-minutes."]}}